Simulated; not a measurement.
{"formula": "BaAuI6", "space_group": "P-1", "property": "relaxed structure and formation energy", "method": {"name": "r²SCAN+rVV10", "program": "dft"}, "notes": ["The values with spin–orbit coupling rest on a further run, with no atom moved. All the others leave it out.", "The hull is built from a list of measured and predicted phases of these elements, in the same method. Most of those were relaxed by a learned potential and then loosely by DFT, which in a few left the potential's cell as it was.", "In our tests the cohesive energies of 22 transition metals missed by 0.4 eV per atom on average, and a compound carries its elements' errors in proportion.", "The states at the Fermi level are averaged over about 0.1 eV.", "A label such as I1 counts that element's sites, in the structure's order.", "The formation energy is relative to bcc Ba, fcc Au and solid I₂.", "Our list of phases has no other structure of this formula, so none was compared."], "caution": "Some of these results are doubtful; see the notes after them.", "structure": {"cell": {"a": 6.532, "b": 6.467, "c": 8.372, "alpha": 73.47, "beta": 73.39, "gamma": 90.36}, "sites": [["Ba", "1a", 0, 0, 0], ["Au", "1f", 0.5, 0, 0.5], ["I", "2i", 0.174, 0.2424, 0.5337], ["I", "2i", 0.2482, 0.5062, -0.0016], ["I", "2i", 0.428, 0.8947, 0.2362]], "relaxed_in": "r²SCAN+rVV10", "before_relaxation": {"source": "a calculated one from the Alexandria database", "space_group": "P-1", "cell": {"a": 6.446, "b": 6.905, "c": 8.675, "alpha": 79.59, "beta": 74.59, "gamma": 87.78}, "sites": [["Ba", "1a", 0, 0, 0], ["Au", "1f", 0.5, 0, 0.5], ["I", "2i", 0.1568, 0.231, 0.5661], ["I", "2i", 0.2458, 0.5041, 0.0031], ["I", "2i", 0.4442, 0.9592, 0.2081]]}}, "values": {"formation_energy_eV_per_atom": -0.745, "energy_above_hull_meV_per_atom": 66, "cohesive_energy_eV_per_atom": 2.59, "band_gap_eV": 0.0, "states_at_fermi_level_per_eV_per_atom": 0.14, "unenhanced_sommerfeld_coefficient_mJ_per_K2_per_mol_of_atoms": 0.33, "density_g_per_cm3": 5.63, "volume_Å3_per_atom": 40.43, "magnetic_order": "none", "formation_energy_with_spin_orbit_eV_per_atom": -0.738, "band_gap_with_spin_orbit_eV": 0.0, "states_at_fermi_level_with_spin_orbit_per_eV_per_atom": 0.15, "dimensions_of_bonding": 3, "is_polar": false, "nearest_neighbours_Å": {"Au–I": 2.65, "I–I": 3.24, "Ba–I": 3.59}, "neighbours": {"Ba": "10 I at 3.59 to 3.82 Å", "Au": "4 I at 2.65 Å [AuI₄ square, angles 87 to 93°]", "I1": "1 Au at 2.65 Å and 1 Ba at 3.60 Å", "I2": "2 I at 3.24 and 3.30 Å and 2 Ba at 3.59 and 3.64 Å", "I3": "1 Au at 2.65 Å and 2 Ba at 3.65 and 3.82 Å"}, "lowest_mixture_of_other_formulas": [{"formula": "AuI3", "space_group": "P2_1/c", "share_of_atoms": 0.5, "formation_energy_eV_per_atom": -0.049, "structure_is_by_analogy": true}, {"formula": "BaI2", "space_group": "Pnma", "share_of_atoms": 0.375, "formation_energy_eV_per_atom": -2.096, "structure_is_from": "the Materials Project"}, {"formula": "I2", "share_of_atoms": 0.125}], "energy_above_that_mixture_meV_per_atom": 66}, "notes_on_the_results": {"notes": ["DFT reaches this structure both by itself and after a learned potential has taken the relaxation's first steps. No distortion of lower symmetry was looked for, except any that an order of spins or orbitals brings, so the crystal may be unstable against one.", "The crystal's relaxation moved far from the starting structure.", "Through its 10 I, Ba shares edges with 4 Ba and 2 Au, and corners with 2 Au. Through its 4 I, Au shares edges with 2 Ba, and corners with 2 Ba.", "No lower state came from starting with parallel spins. The first, coarse run had moments, which died in the relaxation.", "In our runs, under 1% of the halogen-rich crystals that began from a measured structure were metals without moments. So the real crystal may distort, split its valences or take moments, and have a gap, though HSE06 seldom opened one in such a metal's own structure."], "on_the_method": {"known_error": "On compounds with a large volume per atom in our tests, it missed measured formation enthalpies by 0.06 eV per atom and volumes by 1.7% on average. Its competing phases and elements may have used any of our builds. Put on one zero, their energies agreed within 0.13 meV per atom in nine of ten, but about one magnetic run in fifty ended in another state."}}, "run_times": {"relaxation_and_ground_state": ["The learned potential PET-MAD, first guess at the structure, which DFT may not use (8 atoms): 15 s on 4 vCPUs (AMD EPYC).", "r²SCAN+rVV10 single point, 3 runs (8 atoms): from 26 s (30 k-points, spin-polarised) to 40 s (75 k-points, light settings) on 4 vCPUs (Intel Xeon), summing to 94 s.", "r²SCAN+rVV10 single point, 2 runs (8 atoms, 75 k-points, spin-polarised, light settings): 9 to 11 s each on 16 vCPUs.", "r²SCAN+rVV10 relaxation, 6 runs (8 atoms): from 9 s (48 k-points, 2 steps) to 70 s (120 k-points, spin-polarised, 8 steps) on 16 vCPUs (Intel Xeon), summing to 4.3 min.", "r²SCAN+rVV10 single point with band energies (8 atoms, 144 k-points, bands at 384 k-points): 42 s on 16 vCPUs (Intel Xeon).", "r²SCAN+rVV10 single point with density of states (8 atoms, 75 k-points, 600-point k-mesh for the density of states): 16 s on 16 vCPUs (Intel Xeon).", "r²SCAN+rVV10+SOC single point with density of states (8 atoms, 75 k-points, 600-point k-mesh for the density of states): 2.3 min on 16 vCPUs (Intel Xeon).", "Together these used 2.2 vCPU-hours."]}}